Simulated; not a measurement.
{"formula": "ThScZn2Ga2", "space_group": "P-3m1", "property": "relaxed structure and formation energy", "method": {"name": "r²SCAN", "program": "our DFT code", "known_error": "On alloys and other crystals with few anions or none in our tests, it missed measured formation enthalpies by 0.05 eV per atom and volumes by 1.5% on average. Its competing phases and elements may have used any of our builds. Put on one zero, their energies agreed within 0.13 meV per atom in nine of ten, but about one magnetic run in fifty ended in another state."}, "notes": ["A learned potential took the relaxation's first steps, and DFT finished it. No distortion of lower symmetry was looked for, except any that an order of spins or orbitals brings, so the crystal may be unstable against one.", "The values with spin–orbit coupling rest on a further run, with no atom moved. All the others leave it out. In our tests on ThN and ThTe, the coupling raised the formation energy by 0.01 eV per atom in our DFT code, but by 0.06 and 0.03 in VASP.", "The hull is built from a list of measured and predicted phases of these elements, in the same method. Most of those were relaxed by a learned potential and then loosely by DFT, which in a few left the potential's cell as it was.", "In our tests the cohesive energies of 22 transition metals missed by 0.4 eV per atom on average, and a compound carries its elements' errors in proportion.", "In our tests the cohesive energies of Th to Cm missed by up to 1 eV per atom.", "The states at the Fermi level are averaged over about 0.1 eV.", "Our list of phases has no other structure of this formula, so none was compared.", "Thorium has no stable isotope, so this crystal is radioactive."], "structure": {"cell": {"a": 4.331, "c": 7.172}, "sites": [["Th", "1a", 0, 0, 0], ["Sc", "1b", 0, 0, 0.5], ["Zn", "2d", "1/3", "2/3", 0.2968], ["Ga", "2d", "1/3", "2/3", 0.7203]], "relaxed_in": "r²SCAN", "before_relaxation": {"source": "a calculated one from the Alexandria database", "space_group": "P-3m1", "cell": {"a": 4.371, "c": 7.16}, "sites": [["Th", "1a", 0, 0, 0], ["Sc", "1b", 0, 0, 0.5], ["Zn", "2d", "1/3", "2/3", 0.2931], ["Ga", "2d", "1/3", "2/3", 0.7221]]}}, "values": {"formation_energy_eV_per_atom": -0.587, "energy_above_hull_meV_per_atom": 1, "cohesive_energy_eV_per_atom": 3.69, "band_gap_eV": 0.0, "states_at_fermi_level_per_eV_per_atom": 0.45, "unenhanced_sommerfeld_coefficient_mJ_per_K2_per_mol_of_atoms": 1.07, "density_g_per_cm3": 7.8, "volume_Å3_per_atom": 19.42, "magnetic_order": "none", "formation_energy_with_spin_orbit_eV_per_atom": -0.59, "band_gap_with_spin_orbit_eV": 0.0, "states_at_fermi_level_with_spin_orbit_per_eV_per_atom": 0.44, "dimensions_of_bonding": 3, "is_polar": false, "nearest_neighbours_Å": {"Zn–Ga": 2.5, "Sc–Zn": 2.89, "Th–Ga": 3.21}, "neighbours": {"Th": "6 Ga at 3.21 Å, 6 Zn at 3.28 Å and 2 Sc at 3.59 Å", "Sc": "6 Zn at 2.89 Å, 6 Ga at 2.96 Å and 2 Th at 3.59 Å", "Zn": "4 Ga (3 at 2.50 and 1 at 3.04 Å), 3 Sc at 2.89 Å and 3 Th at 3.28 Å", "Ga": "4 Zn (3 at 2.50 and 1 at 3.04 Å), 3 Sc at 2.96 Å and 3 Th at 3.21 Å"}, "shortest_distances_of_other_pairs_Å": {"Zn–Zn": 3.84}, "lowest_mixture_of_other_formulas": [{"formula": "Th2ZnGa3", "space_group": "Fmmm", "share_of_atoms": 0.5, "formation_energy_eV_per_atom": -0.664, "structure_is_from": "OQMD"}, {"formula": "ScZn2", "space_group": "P6/mmm", "share_of_atoms": 0.25, "formation_energy_eV_per_atom": -0.407, "structure_is_by_analogy": true}, {"formula": "ScZnGa", "space_group": "P6_3mc", "share_of_atoms": 0.25, "formation_energy_eV_per_atom": -0.617, "structure_is_from": "our own calculations"}], "energy_above_that_mixture_meV_per_atom": 1}, "notes_on_the_results": {"notes": ["The formation energy is relative to fcc Th, hcp Sc (ferromagnetic in r²SCAN, unlike the real metal; the moments lower that metal by about 40 meV per Sc atom), hcp Zn and α-Ga.", "No lower state came from starting with parallel or opposed spins."]}, "run_times": {"relaxation_and_ground_state": ["The learned potential PET-MAD, first guess at the structure, which DFT may not use (6 atoms): 13 s on 4 vCPUs (AMD EPYC).", "Our DFT code, r²SCAN single point, 9 runs: from 4 s (6 atoms, 320 k-points, light settings) to 12 s (12 atoms, 192 k-points, spin-polarised, light settings) on 4 vCPUs (AMD EPYC), summing to 61 s.", "Our DFT code, r²SCAN single point, 2 runs (12 atoms, spin-polarised, light settings): 9 s (256 k-points) and 11 s (160 k-points) on 16 vCPUs.", "Our DFT code, r²SCAN relaxation (6 atoms, 375 k-points, 5 steps): 8 s on 4 vCPUs (AMD EPYC).", "Our DFT code, r²SCAN single point with band energies (6 atoms, 450 k-points, bands at 237 k-points): 11 s on 4 vCPUs (AMD EPYC).", "Our DFT code, r²SCAN single point with density of states (6 atoms, 196 k-points, 1,568-point k-mesh for the density of states): 7 s on 4 vCPUs (AMD EPYC).", "Our DFT code, r²SCAN+SOC single point with density of states (6 atoms, 196 k-points, 1,568-point k-mesh for the density of states): 9 s on 16 vCPUs (AMD EPYC).", "Together these used 14 vCPU-minutes."]}}